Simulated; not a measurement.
{"formula": "Fe3Ir", "space_group": "P2/m", "property": "electric field gradients and quadrupole couplings", "method": {"name": "r²SCAN", "program": "dft", "known_error": "These runs use the DFT code's usual PAW data, as the ground state did."}, "notes": ["The gradients are for atoms at rest. Vzz is the tensor's principal value of largest size. A coupling is the size of eQVzz/h, for the isotope's tabulated quadrupole moment Q (Stone, IAEA, INDC(NDS)-0833, 2021). A site's number counts its element's sites in the structure's order.", "Spin–orbit coupling is left out, which can move the gradients at and beside Ir. In our tests it moved some heavy elements' by next to nothing, and Bi's in Bi₂Se₃ by over half.", "The gradients are those of the magnetic state, whose order, uneven filling of the orbitals or slight distortion can give a site a gradient or an asymmetry that the structure's symmetry forbids. Where it makes a site's atoms differ, the largest is given. An NQR line leaves out the hyperfine field of that order, which would split it.", "The remaining notes are on the crystal's structure and ground state.", "r²SCAN puts the magnetic metals Cr, Fe and Co too low in energy beside many of their compounds, so one that has been made can seem unstable, most of all where that element is among its competing phases.", "The magnetic orders were compared without spin–orbit coupling, which is strong on Ir, and can change which is lowest.", "r²SCAN can give a metal moments that are too large, or that the real one lacks, and can choose the wrong order."], "caution": "Some of these results are doubtful; see the notes after them.", "structure": {"cell": {"a": 2.624, "b": 4.105, "c": 4.83, "beta": 100.53}, "sites": [["Fe", "1a", 0, 0, 0], ["Fe", "2n", 0.2424, 0.5, 0.7573], ["Ir", "1g", 0.5, 0, 0.5]], "relaxed_in": "r²SCAN", "starting_structure": "a calculated one from the Alexandria database"}, "values": {"sites": {"Fe1": {"Vzz_1e21_V_per_m2": 2.32, "asymmetry": 0.63}, "Fe2": {"Vzz_1e21_V_per_m2": 1.68, "asymmetry": 0.35}, "Ir": {"Vzz_1e21_V_per_m2": -6.16, "asymmetry": 0.04, "Vzz_axis": "along a (towards a neighbouring Ir)", "isotope": "191Ir", "quadrupole_coupling_size_MHz": 122, "highest_NQR_line_MHz": 60.8}}}, "ground_state": {"method": "r²SCAN", "program": "dft", "energy_above_hull_meV_per_atom": 61, "magnetic_order": "ferromagnetic"}, "notes_on_the_results": {"notes": ["By Löwdin's projections in the DFT code, Ir's d orbitals hold 8.08 electrons, and dxy + dx²−y² − (dxz + dyz)/2 − dz² is +0.12, with z along the axis of Vzz. These counts move charge from anions to cations, so they compare only between sites with like neighbours, and to about 0.03 electron. A positive imbalance makes Vzz more positive, but uneven p orbitals, which aren't counted, often outweigh it.", "The gradient at Ir is less sure than the known error says.", "At Fe1 and Fe2, a coarser mesh of k-points may change the gradient by up to a quarter, or by 0.04 × 10²¹ V/m² where it is small.", "The remaining notes are on the crystal's structure and ground state.", "The crystal lies 61 meV per atom above another structure of this formula, one built by analogy with a form of Fe₃Co, in space group P4/mmm."]}, "run_times": {"this_property": ["r²SCAN single point with electric field gradients (4 atoms, 19,264 k-points, spin-polarised): 3.1 min on 16 vCPUs (Intel Xeon).", "r²SCAN single point with electric field gradients on a coarser k-mesh as a check (4 atoms, 7,440 k-points, spin-polarised): 56 s on 16 vCPUs (Intel Xeon).", "r²SCAN single point (4 atoms, 4,000 k-points, spin-polarised): 33 s on 16 vCPUs (AMD EPYC).", "Together these used 74 vCPU-minutes."]}}